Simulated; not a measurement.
{"formula": "ZrVTe4", "space_group": "C2/m", "property": "electric field gradients and quadrupole couplings", "method": {"name": "r²SCAN+rVV10", "program": "dft", "known_error": "In our tests on 74 crystals, none a known magnet or with a U, 83 quadrupole couplings lay typically 10% from the measured ones, but small ones can be far off, and in four salts with nearly degenerate d orbitals Fe's Mössbauer splittings were mostly 1.6 to 3 times too large."}, "notes": ["The gradients are for atoms at rest. Vzz is the tensor's principal value of largest size. A coupling is the size of eQVzz/h, for the isotope's tabulated quadrupole moment Q (Stone, IAEA, INDC(NDS)-0833, 2021). A site's number counts its element's sites in the structure's order.", "Spin–orbit coupling is left out, which can move the gradients at and beside Te. In our tests it moved some heavy elements' by next to nothing, and Bi's in Bi₂Se₃ by over half.", "The gradients are those of the magnetic state, whose order, uneven filling of the orbitals or slight distortion can give a site a gradient or an asymmetry that the structure's symmetry forbids. Where it makes a site's atoms differ, the largest is given. An NQR line leaves out the hyperfine field of that order, which would split it.", "The remaining notes are on the crystal's structure and ground state.", "r²SCAN+rVV10 can give a metal moments that are too large, or that the real one lacks, and can choose the wrong order."], "caution": "Some of these results are doubtful; see the notes after them.", "structure": {"cell": {"a": 14.962, "b": 3.826, "c": 6.663, "beta": 116.46}, "sites": [["Zr", "2a", 0, 0, 0], ["V", "2d", 0, 0.5, 0.5], ["Te", "4i", 0.1275, 0, 0.7806], ["Te", "4i", 0.3672, 0, 0.691]], "relaxed_in": "r²SCAN+rVV10", "starting_structure": "a calculated one from the Alexandria database"}, "values": {"sites": {"Zr": {"Vzz_1e21_V_per_m2": -5.2, "asymmetry": 0.51, "isotope": "91Zr", "quadrupole_coupling_size_MHz": 22.1, "highest_NQR_line_MHz": 6.34}, "V": {"Vzz_1e21_V_per_m2": 3.07, "asymmetry": 0.82, "Vzz_axis": "along b", "isotope": "51V", "quadrupole_coupling_size_MHz": 3.86, "highest_NQR_line_MHz": 0.767}, "Te1": {"Vzz_1e21_V_per_m2": -10.7, "asymmetry": 0.51}, "Te2": {"Vzz_1e21_V_per_m2": 10.6, "asymmetry": 0.73}}}, "ground_state": {"method": "r²SCAN+rVV10", "program": "dft", "energy_above_hull_meV_per_atom": 80, "magnetic_order": "antiferromagnetic", "kind_of_order_is_decided_in_this_method": false}, "notes_on_the_results": {"notes": ["By Löwdin's projections, V's d orbitals hold 3.81 electrons, and dxy + dx²−y² − (dxz + dyz)/2 − dz² is +0.18, with z along the axis of Vzz. These counts move charge from anions to cations, so they compare only between sites with like neighbours, and to about 0.03 electron. A positive imbalance makes Vzz more positive, but uneven p orbitals, which aren't counted, often outweigh it.", "At Zr, Te1 and Te2, a coarser mesh of k-points may change the gradient by up to a quarter, or by 0.04 × 10²¹ V/m² where it is small.", "Where the asymmetry is near 1, Vzz's sign and axis say little.", "The remaining notes are on the crystal's structure and ground state.", "The magnetic order is undecided, since the lowest states are too close to rank with confidence."]}, "run_times": {"this_property": ["r²SCAN+rVV10 single point with electric field gradients, 2 runs (24 atoms, spin-polarised): 5.5 min (280 k-points) and 7.5 min (132 k-points) on 16 vCPUs.", "r²SCAN+rVV10 single point (24 atoms, 160 k-points, spin-polarised): 2.7 min on 16 vCPUs (AMD EPYC).", "Together these used 4.2 vCPU-hours."]}}